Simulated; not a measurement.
{"formula": "Sc3Cu2Ga2", "space_group": "Immm", "property": "electric field gradients and quadrupole couplings", "method": {"name": "r²SCAN", "program": "dft", "known_error": "In our tests on 74 crystals, none a known magnet or with a U, 83 quadrupole couplings lay typically 10% from the measured ones, but small ones can be far off, and in four salts with nearly degenerate d orbitals Fe's Mössbauer splittings were mostly 1.6 to 3 times too large."}, "notes": ["The gradients are for atoms at rest. Vzz is the tensor's principal value of largest size. A coupling is the size of eQVzz/h, for the isotope's tabulated quadrupole moment Q (Stone, IAEA, INDC(NDS)-0833, 2021). A site's number counts its element's sites in the structure's order.", "The gradients are those of the magnetic state, whose order, uneven filling of the orbitals or slight distortion can give a site a gradient or an asymmetry that the structure's symmetry forbids. Where it makes a site's atoms differ, the largest is given. An NQR line leaves out the hyperfine field of that order, which would split it."], "caution": "Some of these results are doubtful; see the notes after them.", "structure": {"cell": {"a": 3.321, "b": 4.224, "c": 17.661}, "sites": [["Sc", "2a", 0, 0, 0], ["Sc", "4j", 0.5, 0, 0.3082], ["Cu", "4i", 0, 0, 0.433], ["Ga", "4j", 0.5, 0, 0.1417]], "relaxed_in": "r²SCAN", "starting_structure": "a calculated one from the Alexandria database"}, "values": {"sites": {"Sc1": {"Vzz_1e21_V_per_m2": 0.95, "asymmetry": 0.06, "isotope": "45Sc", "quadrupole_coupling_size_MHz": 5.05, "highest_NQR_line_MHz": 1.08}, "Sc2": {"Vzz_1e21_V_per_m2": -1.85, "asymmetry": 0.29, "isotope": "45Sc", "quadrupole_coupling_size_MHz": 9.86, "highest_NQR_line_MHz": 2.1}, "Cu": {"Vzz_1e21_V_per_m2": 7.27, "asymmetry": 0.15, "Vzz_axis": "along a", "isotope": "63Cu", "quadrupole_coupling_size_MHz": 38.7, "highest_NQR_line_MHz": 19.4}, "Ga": {"Vzz_1e21_V_per_m2": 10.3, "asymmetry": 0.46, "isotope": "69Ga", "quadrupole_coupling_size_MHz": 42.6, "highest_NQR_line_MHz": 22.0}}}, "ground_state": {"method": "r²SCAN", "program": "dft", "energy_above_hull_meV_per_atom": 37, "magnetic_order": "ferromagnetic"}, "notes_on_the_results": {"notes": ["By Löwdin's projections, Cu's d orbitals hold 9.69 electrons, and dxy + dx²−y² − (dxz + dyz)/2 − dz² is −0.02, with z along the axis of Vzz. These counts move charge from anions to cations, so they compare only between sites with like neighbours, and to about 0.03 electron. A positive imbalance makes Vzz more positive, but uneven p orbitals, which aren't counted, often outweigh it.", "At Sc1, Sc2 and Ga, a coarser mesh of k-points may change the gradient by up to a quarter, or by 0.04 × 10²¹ V/m² where it is small.", "The remaining notes are on the crystal's structure and ground state.", "DFT often gives a metal weak moments that the real one lacks, so this one's may not be real."]}, "run_times": {"this_property": ["r²SCAN single point with electric field gradients, 2 runs (7 atoms, spin-polarised): 50 s (1,620 k-points) and 86 s (3,125 k-points) on 16 vCPUs (AMD EPYC).", "r²SCAN single point (7 atoms, 675 k-points, spin-polarised): 33 s on 16 vCPUs (AMD EPYC).", "Together these used 45 vCPU-minutes."]}}